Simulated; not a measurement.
{"formula": "K2Ta3Cl9", "space_group": "C2/m", "property": "relaxed structure and formation energy", "method": {"name": "r²SCAN+rVV10", "program": "dft", "known_error": "On compounds with a large volume per atom in our tests, it missed measured formation enthalpies by 0.06 eV per atom and volumes by 1.7% on average. Its competing phases and elements may have used any of our builds. Put on one zero, their energies agreed within 0.13 meV per atom in nine of ten, but about one magnetic run in fifty ended in another state."}, "notes": ["A learned potential took the relaxation's first steps, and DFT finished it. No distortion of lower symmetry was looked for, except any that an order of spins or orbitals brings, so the crystal may be unstable against one.", "The values with spin–orbit coupling rest on a further run, with no atom moved. All the others leave it out.", "The hull is built from a list of measured and predicted phases of these elements, in the same method. Most of those were relaxed by a learned potential and then loosely by DFT, which in a few left the potential's cell as it was.", "In our tests the cohesive energies of 22 transition metals missed by 0.4 eV per atom on average, and a compound carries its elements' errors in proportion.", "A label such as Ta1 counts that element's sites, in the structure's order.", "The formation energy is relative to bcc K, bcc Ta and Cl₂ molecules.", "Our list of phases has no other structure of this formula, so none was compared.", "The gap of a halide in r²SCAN+rVV10 is typically 25 to 35% too narrow, by our tests."], "values": {"formation_energy_eV_per_atom": -1.806, "energy_above_hull_meV_per_atom": 0, "cohesive_energy_eV_per_atom": 4.57, "band_gap_eV": 1.45, "gap_is_direct": false, "least_direct_gap_eV": 1.49, "density_g_per_cm3": 4.51, "volume_Å3_per_atom": 24.7, "magnetic_order": "none", "formation_energy_with_spin_orbit_eV_per_atom": -1.802, "band_gap_with_spin_orbit_eV": 1.35, "least_direct_gap_with_spin_orbit_eV": 1.39, "dimensions_of_bonding": 3, "is_polar": false, "nearest_neighbours_Å": {"Ta–Cl": 2.46, "K–Cl": 2.99}, "neighbours": {"K": "11 Cl at 2.99 to 3.95 Å [1 more Cl at 4.32 Å]", "Ta1 and Ta2": "5 Cl at 2.46 to 2.60 Å and 4 Ta at 2.87 to 2.89 Å", "Cl1": "2 Ta at 2.47 Å (71° apart) and 2 K at 3.41 Å", "Cl2": "2 Ta at 2.47 Å (71° apart) and 4 K (2 at 3.86 and 2 at 3.95 Å)", "Cl3": "1 Ta at 2.56 Å and 2 K at 2.99 Å", "Cl4": "2 Ta at 2.46 Å (72° apart) and 2 K at 3.86 and 3.87 Å", "Cl5": "1 Ta at 2.60 Å and 3 K (1 at 3.04, 1 at 3.05 and 1 at 3.12 Å)", "Cl6": "2 Ta at 2.47 and 2.48 Å (71° apart) and 2 K at 3.30 and 3.73 Å"}, "lowest_mixture_of_other_formulas": [{"formula": "Ta3Cl7", "space_group": "Cmce", "share_of_atoms": 0.714, "formation_energy_eV_per_atom": -1.56, "structure_is_by_analogy": true}, {"formula": "KCl", "space_group": "Fm-3m", "share_of_atoms": 0.286, "formation_energy_eV_per_atom": -2.288, "structure_is_from": "the Materials Project"}], "energy_above_that_mixture_meV_per_atom": -37}, "measured": ["Measured at an unlisted temperature: a = 9.990 Å, b = 16.523 Å, c = 9.474 Å and β = 115.00° (Jongen and Meyer, Acta Crystallographica E, 2004; COD 2203976). The relaxed volume is 2.4% smaller. In the measured cell, the relaxed fractional coordinates put every atom within 0.08 Å of its measured place.", "Measured: volume 25.31 Å³/atom (293 K, diffraction)."], "structure": {"cell": {"a": 10.077, "b": 16.228, "c": 9.381, "beta": 115.63}, "sites": [["K", "8j", 0.1031, 0.1606, 0.3206], ["Ta", "4i", 0.3853, 0, 0.1341], ["Ta", "8j", 0.1359, 0.4115, 0.1417], ["Cl", "4g", 0, 0.2874, 0], ["Cl", "4i", 0.1717, 0, 0.6622], ["Cl", "4i", 0.2389, 0, 0.2992], ["Cl", "8j", 0.0257, 0.3934, 0.3274], ["Cl", "8j", 0.1905, 0.2017, 0.6752], ["Cl", "8j", 0.2003, 0.107, 0.9905]], "relaxed_in": "r²SCAN+rVV10", "before_relaxation": {"source": "a measured one from the Crystallography Open Database", "space_group": "C2/m", "cell": {"a": 9.99, "b": 16.523, "c": 9.474, "beta": 115}, "sites": [["K", "8j", 0.1091, 0.1612, 0.3227], ["Ta", "4i", 0.3809, 0, 0.1311], ["Ta", "8j", 0.1356, 0.4125, 0.1413], ["Cl", "4g", 0, 0.2912, 0], ["Cl", "4i", 0.1742, 0, 0.6647], ["Cl", "4i", 0.2311, 0, 0.2927], ["Cl", "8j", 0.0201, 0.3955, 0.3224], ["Cl", "8j", 0.1924, 0.1983, 0.6776], ["Cl", "8j", 0.1973, 0.105, 0.9879]]}}, "notes_on_the_results": {"notes": ["Through its 5 Cl, each Ta shares corners with 4 Ta (Ta–Cl–Ta 71 to 72°). That count leaves out K.", "No moments survive from a start with parallel spins.", "The band gap is indirect, from the zone-boundary point k = (0, 0, 0.5) to Γ. The least direct gap lies at Γ. Here k is in the reciprocal axes of the conventional cell."]}, "run_times": {"relaxation_and_ground_state": ["The learned potential PET-MAD, first guess at the structure, which DFT may not use (28 atoms): 13 s on 4 vCPUs (AMD EPYC).", "r²SCAN+rVV10 single point, 2 runs (28 atoms): 14 s (20 k-points, spin-polarised) and 20 s (4×4×4 k-mesh) on 16 vCPUs (AMD EPYC).", "r²SCAN+rVV10 single point (28 atoms, 12 k-points): 16 s on 4 vCPUs (AMD EPYC).", "r²SCAN+rVV10 relaxation (28 atoms, 20 k-points, 6 steps): 19 s on 16 vCPUs (AMD EPYC).", "r²SCAN+rVV10 single point with band energies, 2 runs (28 atoms, 20 k-points): 14 s (bands at 10 k-points) and 27 s (bands at 58 k-points) on 16 vCPUs (AMD EPYC).", "r²SCAN+rVV10+SOC single point with band energies (28 atoms, 12 k-points, bands at 12 k-points): 28 s on 16 vCPUs (AMD EPYC).", "Together these used 34 vCPU-minutes."]}}